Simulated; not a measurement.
{"material": "amorphous La₇₁Zr₂₉ oxide", "nominal_atomic_percent": {"La": 26.84, "O": 62.19, "Zr": 10.96}, "how_its_cells_were_made": "The learned potential PET-MAD-S 1.6 cooled 6 melts of about 100 atoms (starting temperature 4000 to 4400 K) at 89 to 97 K/ps, with its pressure corrected to DFT's, to 45% of their starting temperature, and then to 300 K in a few ps. VASP, in r²SCAN+rVV10 without spin, then relaxed each glass's atoms and volume at 0 K. Springs kept the hot anions from pairing. So fast a quench leaves more disorder than a real glass has, and the composition may really crystallise or unmix.", "cell": "Number 5 of 6. One cell's values scatter about the glass's.", "atoms_in_the_cell": {"La": 26, "O": 61, "Zr": 11}, "structure": {"method": "A learned potential's quench, last relaxed in r²SCAN+rVV10 by our DFT code.", "cubic_cell_side_angstrom": 11.47, "positions_angstrom": {"La": [[3.29, 10.6, 10.77], [4.17, 4.89, 10.81], [4.49, 4.44, 6.58], [10.96, 2.52, 7.42], [0.21, 3.67, 11.07], [9.9, 8.12, 10.74], [10.2, 7.17, 6.64], [1.49, 5.64, 8.18], [2.31, 8.24, 5.33], [10.1, 6.64, 2.91], [9.78, 0.33, 10.64], [6.06, 7.77, 0.8], [7.9, 9.44, 8.08], [0.76, 9.96, 1.88], [7.91, 0.52, 5.67], [7.01, 2.63, 8.59], [6.76, 2.11, 1.48], [8.06, 4.46, 5.31], [10.56, 2.43, 2.96], [6.38, 7.81, 4.97], [8.4, 10.4, 2.43], [4.45, 10.52, 2.79], [2.6, 2.41, 1.89], [2.47, 6.48, 2.31], [4.59, 11.17, 7.18], [0.82, 9.98, 8.35]], "O": [[3.78, 0.47, 4.69], [5.42, 9.71, 9.0], [11.13, 4.94, 6.7], [5.9, 1.9, 6.29], [9.01, 7.18, 8.64], [7.7, 0.29, 8.99], [6.16, 4.37, 0.99], [5.94, 5.5, 4.98], [6.43, 10.26, 6.22], [5.62, 6.73, 10.0], [2.36, 5.44, 5.89], [3.53, 7.46, 0.31], [3.71, 4.61, 1.71], [10.33, 2.37, 9.66], [7.73, 0.33, 0.4], [4.16, 3.61, 4.21], [10.1, 10.0, 9.21], [2.12, 0.35, 9.19], [3.75, 5.96, 8.28], [2.71, 8.83, 3.2], [8.62, 6.83, 5.11], [0.66, 7.58, 1.11], [4.91, 0.81, 9.79], [10.24, 5.43, 0.68], [7.67, 4.27, 10.15], [10.36, 9.13, 3.48], [0.07, 0.28, 6.63], [0.33, 7.48, 9.18], [4.66, 3.42, 8.87], [3.05, 1.85, 7.01], [4.9, 6.81, 2.86], [1.15, 4.15, 2.85], [2.48, 10.46, 6.52], [0.24, 1.85, 1.09], [2.71, 11.26, 1.44], [7.65, 9.3, 10.59], [4.34, 8.2, 6.39], [1.82, 5.57, 10.64], [7.0, 4.73, 7.54], [9.61, 0.38, 3.99], [4.68, 1.56, 2.31], [8.9, 3.01, 1.37], [8.74, 2.52, 6.7], [0.24, 8.85, 6.23], [7.79, 5.94, 2.37], [6.77, 3.25, 3.63], [5.3, 10.12, 0.55], [1.37, 3.4, 8.76], [0.8, 2.57, 5.18], [10.18, 4.5, 4.08], [6.68, 0.49, 3.59], [2.75, 2.83, 11.06], [6.59, 7.47, 7.62], [7.98, 6.72, 11.14], [0.62, 6.65, 4.2], [2.87, 8.59, 9.16], [1.12, 9.64, 10.94], [0.94, 11.25, 4.04], [10.03, 10.06, 0.8], [6.67, 9.01, 2.87], [9.15, 9.95, 6.14]], "Zr": [[7.36, 6.09, 9.1], [1.88, 0.78, 5.61], [4.66, 7.8, 8.38], [0.78, 4.65, 4.82], [5.44, 4.88, 2.95], [1.75, 7.65, 10.78], [10.79, 10.37, 5.04], [5.21, 1.91, 4.34], [6.45, 10.91, 10.48], [3.03, 2.15, 9.1], [8.28, 4.92, 0.65]]}}, "density": {"method": "The volume that VASP's r²SCAN+rVV10 gave after the learned potential's quench.", "known_error": "It was 4% from the measured density (root mean square) in 45 oxide glasses and dense films.", "g_per_cm3": 6.15}, "thermal_conductivity": {"method": "Calculated by the harmonic theory of Allen and Feldman, in r²SCAN+rVV10 without spin, by our plane-wave PAW DFT code. That relaxed the cell's atoms again at its volume, to 0.003 eV/Å, and found its force constants by perturbation theory, at 500 eV and Γ. They were interpolated to 4×4×4 wavevectors, with the long-ranged forces of the Born charges. A mode's diffusivity sums its couplings to the others by the heat flux, and we gave that sum's delta function a Gaussian's standard deviation of 0.91 meV, which is four spacings of the lower half of the modes. The modes have Bose–Einstein statistics, and the structure is frozen at every temperature. Anharmonicity, the long free paths of sound waves, any electrons' heat and a film's interfaces are left out.", "known_error": "It usually reads low, and it failed its check on films. For about 55 bulk oxide glasses at room temperature, it gave a median 0.8 of the measured value, and 0.65 to 1.1 for eight in ten. About a quarter of those were measured as diffusivities, which we multiplied by our own heat capacities. For 19 oxide and nitride films the median was 0.8 too, but that range was 0.5 to 1.6, and it predicted the changes between one laboratory's films no better than assuming none. In–Zn and In–Ga–Zn oxides read 0.45 to 0.75, and no oxide of Hf or Zr could be checked. Other temperatures are nearly unchecked, and the cold values can be much lower still, as Si₃N₄'s was at 100 K.", "cautions": ["Some of these results are doubtful; see the notes after them."], "at_300_k_w_per_m_k": 0.762, "along_x_y_and_z_at_300_k_w_per_m_k": [0.841, 0.715, 0.729], "by_temperature_w_per_m_k": {"100 K": 0.431, "150 K": 0.57, "200 K": 0.662, "250 K": 0.722, "300 K": 0.762, "400 K": 0.808, "500 K": 0.832, "600 K": 0.846}, "notes_on_the_results": {"cautions": ["In this cell, some interpolated modes away from Γ are imaginary, and are left out."]}}, "dielectric_response": {"method": "Perturbation theory in r²SCAN+rVV10 by our DFT code, on a shifted 2×2×2 mesh, with the ions' part from the harmonic modes at Γ. One soft mode can dominate that part in a cell.", "known_error": "These weren't themselves checked against measurements. In 356 oxide cells both constants were a median 2% above those of a method in VASP, whose static constant erred by about 25% against measured oxides. That one was 1.6 to 1.8 times too high for five of nine films with much La or Zr, and only 0.4 to 0.6 of the four highest measured constants, those of Nb₂O₅, SrTa₂O₆, LaLuO₃ and a bismuth borate.", "electronic_dielectric_constant": 4.44, "static_dielectric_constant": 29.9, "mean_born_charges_e": {"La": 4.15, "O": -2.66, "Zr": 4.96}}, "run_times": ["r²SCAN+rVV10 relaxation, perturbation theory with a field and Allen–Feldman sums in our DFT code (98 atoms): 619 s on 16 vCPUs (AMD EPYC)."]}